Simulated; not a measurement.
{"material": "amorphous Ge₃₀Se₅₂Te₁₃S₅", "family": "infrared chalcogenide glasses", "design": {"base": "Se", "second": "Ge", "second_percent": 30, "third": "Te", "third_percent": 13, "fourth": "S", "fourth_percent": 5}, "nominal_atomic_percent": {"Ge": 30.0, "S": 5.0, "Se": 52.0, "Te": 13.0}, "method": "One cell of this glass, which learned potentials quenched from the melt and DFT then relaxed. One cell's values scatter about the glass's. The melts were cooled under a load, which was chosen to bring six trial glasses near their measured densities. So fast a quench leaves more disorder than a real glass has, and the composition may really crystallise or unmix. VASP then calculated the cells in r²SCAN+rVV10 at one k-point, without spin. A cell counts as relaxed if no force is over 0.15 eV/Å. A learned potential proposes how the ions follow a strain or a field, and directions in which it slides are pinned. That can leave one cell's modulus a fifth too high. The moduli are Voigt's averages, an upper bound. Neighbours are counted within 0.4 Å of the sum of their covalent radii but not across four-membered rings, and their means are over the atoms. The mean bond length averages each kind of bond's median. The formation energy is from the elements' crystals and molecules, whose runs had their own cutoff and k-meshes, with no correction. The electrons' responses are plain r²SCAN's. The spectrum is of independent electrons on a finer mesh, with the empty bands raised by HSE06's shift. Tauc's line is fitted where α is 100,000 to 400,000 per cm. The index is at 1550 nm, from that spectrum alone. The index leaves out the defects' absorption, below the Tauc gap or under 0.25 eV in r²SCAN. A nearly gapless cell's index can be a fifth from the others'.", "check_against_measurements": {"summary": "Against measurements on chalcogenide films and glasses, this method's mean error, and its root-mean-square error in a change, were: density 3% low and 4% (32 cases, and 1 with no value); Young's modulus 14% low and 20% (32 cases); index 7% high and 11% (18 cases); dielectric constant κ 4% high and 24% (8 cases, and 2 with no value); Tauc gap 22% low and 29% (27 cases). Over amorphous materials of all sorts, they were 1% high and 2% for 50 bond lengths, and 1% high and 13% for 53 coordination numbers. Between like materials the Tauc gap did no better than predicting no change. There were too few cases to judge dielectric constant κ. No formation energy or thermal conductivity was compared.", "properties": {"density": {"bar": "met", "least_change_taken_as_resolved": "10%"}, "Young's modulus": {"bar": "missed, with an error in a change of 20%, against a bar of 13% and 44% for predicting no change", "least_change_taken_as_resolved": "22%"}, "refractive index": {"bar": "missed, with an error in a change of 11%, against a bar of 3.5% and 22% for predicting no change", "least_change_taken_as_resolved": "13%"}, "mean bond length": {"bar": "missed, with an error in a change of 2.7% among films, against a bar of 2% and 22% for predicting no change", "least_change_taken_as_resolved": "4%"}, "mean coordination number": {"bar": "missed, with an error in a change of 13% (15% among films), against a bar of 10% and 69% for predicting no change", "least_change_taken_as_resolved": "17%"}}, "failed": {"Tauc gap, between like materials": "an error in a change of 29%, against a bar of 9% and 24% for predicting no change"}}, "atoms_in_the_cell": {"Ge": 30, "S": 5, "Se": 52, "Te": 13}, "density_g_per_cm3": 4.307, "youngs_modulus_gpa": 16.074, "mean_coordination": 2.62, "mean_bond_length_angstrom": 2.417, "formation_energy_ev_per_atom": -0.162, "refractive_index": 2.638, "tauc_gap_ev": 1.331, "bulk_modulus_gpa": 11.909, "shear_modulus_gpa": 6.303, "hse06_gap_between_levels_at_gamma_ev": 1.052, "failures": ["It gave no response to a field. Its ε∞ was very uneven or far too large, as a level in the gap can make it, and is left out."], "structure_from_the_learned_potential": {"cubic_cell_side_angstrom": 14.507, "positions_angstrom": {"Ge": [[7.156, 2.687, 11.653], [10.951, 10.0, 14.278], [11.618, 4.855, 5.835], [5.026, 11.355, 1.346], [8.231, 11.213, 0.113], [10.485, 9.831, 6.957], [0.642, 7.457, 9.288], [7.019, 11.191, 11.222], [7.894, 4.777, 6.302], [0.062, 13.973, 3.495], [3.026, 1.158, 8.756], [9.684, 1.042, 9.599], [3.565, 12.517, 4.383], [8.051, 4.745, 2.532], [8.525, 8.822, 9.862], [11.283, 3.217, 0.904], [13.368, 7.782, 5.849], [13.609, 8.51, 14.296], [12.179, 1.508, 12.29], [1.472, 12.29, 10.878], [6.119, 14.196, 9.216], [2.28, 10.054, 13.782], [2.703, 4.161, 0.5], [0.179, 0.581, 9.948], [6.372, 3.125, 0.655], [1.49, 6.61, 12.519], [0.016, 1.867, 0.625], [11.319, 0.923, 3.671], [12.71, 11.118, 4.684], [9.539, 1.649, 6.191]], "S": [[13.344, 1.003, 4.585], [10.293, 12.03, 0.453], [7.495, 2.545, 6.398], [1.183, 3.129, 13.709], [7.74, 5.976, 4.359]], "Se": [[6.135, 4.817, 11.681], [1.631, 5.488, 10.48], [13.008, 12.371, 2.669], [10.528, 14.441, 11.507], [4.895, 13.723, 0.999], [8.334, 8.966, 7.456], [10.493, 3.136, 4.496], [10.215, 5.213, 1.634], [9.66, 14.202, 4.841], [11.245, 1.54, 7.872], [13.48, 0.218, 13.778], [6.527, 5.495, 0.84], [7.0, 12.602, 13.136], [13.514, 2.494, 10.602], [4.239, 2.382, 0.084], [13.015, 12.26, 6.765], [9.907, 5.335, 7.407], [1.424, 13.153, 5.267], [13.864, 6.306, 13.521], [12.068, 6.555, 4.28], [4.612, 0.079, 7.39], [7.22, 2.553, 2.808], [3.328, 6.195, 13.992], [11.265, 3.528, 13.076], [5.766, 0.781, 11.275], [2.027, 4.514, 2.798], [1.756, 12.302, 13.278], [2.397, 0.213, 10.938], [8.841, 9.128, 13.69], [10.947, 11.98, 7.89], [14.442, 9.47, 4.61], [7.963, 2.047, 13.8], [7.168, 10.85, 2.214], [13.38, 3.48, 1.949], [0.902, 0.939, 7.726], [8.308, 14.051, 8.332], [4.526, 11.238, 6.185], [8.784, 3.148, 10.02], [1.479, 0.457, 1.872], [3.764, 3.243, 9.401], [12.695, 10.017, 12.686], [13.691, 13.037, 10.448], [0.939, 9.3, 1.051], [9.277, 11.017, 10.465], [12.222, 8.431, 7.821], [11.902, 8.606, 1.427], [10.556, 1.013, 1.442], [10.537, 10.165, 4.603], [1.898, 8.848, 11.808], [4.621, 9.784, 14.137], [5.399, 12.016, 9.704], [3.09, 10.983, 2.673]], "Te": [[3.646, 7.981, 3.559], [4.273, 5.217, 3.842], [5.974, 5.912, 7.632], [0.818, 6.246, 6.723], [5.609, 9.263, 5.023], [4.018, 4.182, 6.853], [2.857, 8.724, 8.269], [9.904, 6.753, 10.635], [13.681, 4.011, 7.113], [1.377, 10.962, 8.558], [5.109, 14.403, 3.449], [8.238, 5.928, 12.668], [6.174, 8.753, 10.964]]}}, "structure_relaxed_by_dft": {"cubic_cell_side_angstrom": 14.619, "positions_angstrom": {"Ge": [[7.265, 2.705, 11.776], [10.947, 9.958, 14.514], [11.766, 4.876, 5.823], [4.898, 11.545, 1.376], [8.201, 11.213, 0.245], [10.545, 9.821, 6.994], [0.631, 7.227, 9.59], [7.164, 11.247, 11.382], [8.0, 4.902, 6.314], [14.561, 14.051, 3.539], [3.345, 1.589, 9.091], [9.786, 0.994, 9.699], [3.336, 12.557, 4.525], [8.148, 4.727, 2.534], [8.644, 8.844, 9.987], [11.349, 3.128, 0.868], [13.535, 7.816, 5.955], [13.693, 8.584, 14.297], [12.305, 1.5, 12.29], [1.997, 12.455, 10.444], [6.164, 14.281, 9.372], [2.182, 10.237, 13.645], [2.677, 4.136, 0.61], [0.439, 0.9, 9.959], [6.395, 3.171, 0.669], [1.667, 6.578, 12.651], [14.611, 1.821, 0.621], [11.292, 0.99, 3.719], [12.741, 11.13, 4.709], [9.546, 1.737, 6.3]], "S": [[13.331, 0.987, 4.601], [10.279, 11.937, 0.728], [7.51, 2.689, 6.48], [1.182, 3.132, 13.877], [7.861, 6.017, 4.319]], "Se": [[6.302, 4.883, 11.816], [1.886, 5.327, 10.693], [13.109, 12.374, 2.677], [10.723, 14.462, 11.541], [4.92, 13.932, 1.245], [8.363, 9.043, 7.579], [10.49, 3.182, 4.537], [10.342, 5.137, 1.668], [9.609, 14.414, 4.898], [11.28, 1.611, 7.944], [13.602, 0.22, 13.805], [6.657, 5.543, 0.844], [7.116, 12.649, 13.302], [13.469, 2.573, 10.542], [4.267, 2.425, 0.095], [12.992, 12.325, 6.766], [10.043, 5.395, 7.391], [1.237, 13.348, 5.403], [14.008, 6.44, 13.356], [12.28, 6.609, 4.317], [4.529, 0.041, 7.705], [7.209, 2.583, 2.834], [3.327, 6.212, 14.327], [11.311, 3.468, 13.165], [5.908, 0.76, 11.456], [2.038, 4.392, 2.927], [1.313, 12.234, 12.946], [2.488, 0.987, 11.21], [8.807, 9.09, 13.992], [10.926, 12.021, 7.837], [14.529, 9.532, 4.663], [8.007, 2.077, 13.962], [7.009, 10.9, 2.286], [13.431, 3.425, 1.933], [1.322, 1.729, 7.872], [8.341, 14.206, 8.424], [4.051, 11.096, 6.305], [8.962, 3.122, 10.195], [1.391, 0.369, 1.892], [4.686, 3.47, 9.315], [12.6, 10.131, 12.834], [14.257, 13.344, 10.001], [0.961, 9.338, 0.855], [9.423, 11.014, 10.679], [12.302, 8.469, 7.878], [12.045, 8.492, 1.392], [10.607, 0.947, 1.46], [10.596, 10.109, 4.624], [2.301, 8.712, 11.815], [4.525, 10.114, 14.154], [5.568, 12.056, 9.842], [2.892, 11.191, 2.648]], "Te": [[3.58, 8.131, 3.39], [4.233, 5.378, 3.786], [6.086, 6.233, 7.466], [0.898, 6.312, 6.93], [5.418, 9.468, 4.955], [4.216, 4.327, 6.861], [2.63, 8.532, 8.249], [10.014, 6.734, 10.682], [13.778, 3.914, 6.977], [0.96, 10.703, 8.558], [5.165, 14.27, 3.754], [8.407, 5.964, 12.782], [6.305, 8.797, 11.141]]}}, "run_times": ["melt and quench on a learned NEP in LAMMPS, and an anneal on PET-MAD-S 1.6, 6 runs (100 atoms): 1,033 to 1,083 s each on 4 vCPUs (AMD EPYC).", "r²SCAN+rVV10 relaxation in VASP, 6 runs (100 atoms): 1,007 to 2,496 s each on 16 vCPUs (AMD EPYC).", "r²SCAN response to a field in VASP, 4 runs (100 atoms): 2,371 to 5,166 s each on 16 vCPUs (AMD EPYC).", "r²SCAN+rVV10 force constants in VASP, 3 runs (100 atoms): 571 to 1,040 s each on 16 vCPUs (AMD EPYC, Intel Xeon).", "r²SCAN+rVV10 elastic constants in VASP, 6 runs (100 atoms): 953 to 1,772 s each on 16 vCPUs (AMD EPYC, Intel Xeon).", "HSE06 levels in VASP, 4 runs (100 atoms): 222 to 298 s each on 16 vCPUs (AMD EPYC, Intel Xeon).", "r²SCAN optical spectrum in VASP, 4 runs (100 atoms): 713 to 818 s each on 16 vCPUs (AMD EPYC)."]}